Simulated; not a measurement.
{"formula": "Mn2Ir5GaB2", "space_group": "P4/mbm", "property": "magnetic ground state among collinear orders", "method": {"name": "r²SCAN", "program": "dft", "known_error": "On metals of V to Ni other than oxides and halides in our tests, it told rightly whether a magnet has a net moment or is an antiferromagnet in 82 of 96, made strong magnets' net moments 14% too large on average, and gave moments to 13 of 22 that have no magnetic order. Its competing phases and elements may have used any of our builds. Put on one zero, their energies agreed within 0.13 meV per atom in nine of ten, but about one magnetic run in fifty ended in another state."}, "notes": ["The moments are spins alone, and a site's is that within a sphere whose radius is about 0.4 of its atom's shortest bond.", "The values with spin–orbit coupling rest on a further run, with no atom moved and the spins started along c. All the others leave it out.", "Plain r²SCAN's moments in the antiferromagnetic metals that we tested were about right where the measured ones are large, but 1 to 2 μB too high where those are about 2 μB or less. Plain r²SCAN also gives moments, small or large, to many metals that have no magnetic order."], "caution": "Some of these results are doubtful; see the notes after them.", "values": {"magnetic_order": "antiferromagnetic", "kind_of_order_is_decided_in_this_method": true, "net_moment_μB_per_formula_unit": 0.0, "site_moments_μB": {"Mn": [4.04, -4.04]}, "with_spin_orbit": {"sizes_of_spin_moments_μB": {"Mn": 4.04}}, "without_it_on_the_same_k_points": {"sizes_of_spin_moments_μB": {"Mn": 4.04}}, "list_of_orders": [{"order": "the ground state's order (spins opposed in all of the Mn–Mn pairs at 2.91 Å, none at 4.68 Å and none at 4.88 Å)", "energy_meV_per_magnetic_atom": -140}, {"order": "spins opposed in all of the Mn–Mn pairs at 2.91 Å, none at 4.68 Å and half at 4.88 Å", "energy_meV_per_magnetic_atom": -91}, {"order": "spins opposed in none of the Mn–Mn pairs at 2.91 Å, none at 4.68 Å and all at 4.88 Å", "energy_meV_per_magnetic_atom": -77}, {"order": "spins opposed in none of the Mn–Mn pairs at 2.91 Å, none at 4.68 Å and half at 4.88 Å", "energy_meV_per_magnetic_atom": -72}, {"order": "parallel spins", "energy_meV_per_magnetic_atom": 0}]}, "structure": {"cell": {"a": 9.366, "c": 2.905}, "sites": [["Mn", "4g", 0.1768, 0.6768, 0], ["Ir", "2c", 0, 0.5, 0.5], ["Ir", "8j", 0.0713, 0.2141, 0.5], ["Ga", "2a", 0, 0, 0], ["B", "4g", 0.3736, 0.8736, 0]], "relaxed_in": "r²SCAN", "starting_structure": "a calculated one from the Alexandria database"}, "ground_state": {"method": "r²SCAN", "program": "dft", "energy_above_hull_meV_per_atom": 0}, "notes_on_the_results": {"notes": ["By their coarse meshes of k-points, the list's energies can be several meV off.", "Spins are opposed in all of the Mn–Mn pairs at 2.91 Å. The spins form alternating (001) layers, 2.9 Å apart.", "This is the lowest state found from 11 collinear starts. The list's distances and energies, per Mn, are from rougher runs with fewer k-points, on the structure relaxed from parallel spins. With the two compared states relaxed and with the full k-points, this state lies 138 meV per Mn below parallel spins. The list leaves out further states, from −64 up."]}}